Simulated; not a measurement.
{"formula": "BaPbMgBr6", "space_group": "P-31c", "property": "orbital make-up of the electronic states", "method": {"name": "r²SCAN+rVV10, with Löwdin's projections of the states", "program": "our DFT code", "known_error": "In our tests on 61 crystals, our DFT code and VASP agreed within 0.05 eV on a centre and 1 point on a share nine times in ten, but another choice of orbitals often changes a share by 10 to 60% of itself, and typically moves a centre by 0.1 eV, or by 0.3 for an early metal's d and 0.7 for a metal's p."}, "notes": ["Our DFT code projects the states on free atoms' orbitals, made orthogonal by Löwdin's method, and our own script averages over energy, so counts and shares are approximate.", "A shell's centre is the mean energy of the middle 80% of its filled states, over all its element's atoms, and its marks are the means around their 10% and 90% points. Its count includes its share of the bonds, so a formally empty shell has one too.", "Energies are from the valence-band top, and states are counted down to −17 eV. A shell may have gaps between its marks, so its centre is a mean and needn't be a level. Weight in a distant band can pull a mark far out, and the centre too.", "The shares of the highest filled and the lowest empty state are means over any states that are degenerate with them. Those within 0.3 eV can differ, since a flatter band nearby can outweigh that state.", "The rest of the states lies in shells that aren't named, such as most elements' outer s, or in no orbital, as between the atoms. Most metals' empty p shells aren't projected on, so their neighbours' counts and shares take in part of that weight.", "The empty d shell of Ba is projected on for the shares, and not for the counts.", "The d shell of Ba is wide enough to take in part of the neighbours' states, so its weight in the filled states can be too high.", "These states are calculated without spin–orbit coupling, which would split Ba 5p, Br 4p and Pb 6p.", "The remaining notes are on the crystal's structure and ground state.", "Without spin–orbit coupling, the gap in r²SCAN+rVV10 of a halide of Tl or Pb is typically about 10% too narrow.", "With spin–orbit coupling a gap in r²SCAN+rVV10 is usually too narrow, so it needn't be nearer the real one than the gap without."], "values": {"filled_shells": {"Ba 5p": {"electrons_per_atom": 6.0, "centre_eV": -11.63, "lower_mark_eV": -12.2, "upper_mark_eV": -11.6}, "Pb 6s": {"electrons_per_atom": 2.0, "centre_eV": -6.09, "lower_mark_eV": -7.4, "upper_mark_eV": -0.2}, "Pb 6p": {"electrons_per_atom": 1.4, "centre_eV": null, "lower_mark_eV": null, "upper_mark_eV": -1.4}, "Br 4p": {"electrons_per_atom": 5.6, "centre_eV": -1.51, "lower_mark_eV": -2.9, "upper_mark_eV": -0.5}}, "shares_within_0.3_eV_of_the_valence_band_top_percent": {"Br 4p": 81, "Pb 6s": 16, "Ba 5d": 2, "the rest": 1}, "shares_within_0.3_eV_of_the_conduction_band_bottom_percent": {"Pb 6p": 63, "Ba 5d": 12, "Br 4p": 12, "the rest": 13}, "shares_of_the_highest_filled_state_percent": {"Br 4p": 82, "Pb 6s": 16, "Ba 5d": 1, "the rest": 1}, "shares_of_the_lowest_empty_state_percent": {"Pb 6p": 65, "Br 4p": 11, "Ba 5d": 1, "the rest": 23}}, "structure": {"cell": {"a": 7.384, "c": 13.366}, "sites": [["Ba", "2b", 0, 0, 0], ["Pb", "2c", "1/3", "2/3", 0.25], ["Mg", "2d", "2/3", "1/3", 0.25], ["Br", "12i", 0.0342, 0.3795, 0.6316]], "relaxed_in": "r²SCAN+rVV10", "starting_structure": "a calculated one from the Alexandria database"}, "ground_state": {"method": "r²SCAN+rVV10", "program": "our DFT code", "energy_above_hull_meV_per_atom": 71, "magnetic_order": "none"}, "notes_on_the_results": {"notes": ["Part of Pb 6p lies far down, among the s bands, which pull its lower mark down to −13.8 eV, and can pull its centre too, which comes out at −3.69 eV, so neither is given as a value.", "The highest energy at which Ba 5p holds most of the states is −11.56 eV, and the next band begins 4.65 eV above that."]}, "run_times": {"this_property": ["Our DFT code, r²SCAN+rVV10 single point with density of states, 2 runs (18 atoms, 48 k-points, 405-point k-mesh for the density of states): 40 to 44 s each on 16 vCPUs (Intel Xeon).", "Of these, the runs added for the analysis of the shells (methods run: r²SCAN+rVV10) used 12 vCPU-minutes.", "Of these, the runs added for the analysis of the band edges (methods run: r²SCAN+rVV10) used 11 vCPU-minutes.", "A calculation may also rest on runs that weren't added for it."]}}